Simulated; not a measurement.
{"formula": "Li3HfV2S6", "space_group": "C2/m", "property": "relaxed structure and formation energy", "method": {"name": "r²SCAN", "program": "dft", "known_error": "On compounds other than oxides and halides in our tests, it missed measured formation enthalpies by 0.06 eV per atom and volumes by 1.6% on average. Its competing phases and elements may have used any of our builds. Put on one zero, their energies agreed within 0.13 meV per atom in nine of ten, but about one magnetic run in fifty ended in another state."}, "notes": ["DFT took every step of the relaxation. No distortion of lower symmetry was looked for, except any that an order of spins or orbitals brings, so the crystal may be unstable against one.", "The values with spin–orbit coupling rest on a further run, with no atom moved and the spins started along c. All the others leave it out.", "The hull is built from a list of measured and predicted phases of these elements, in the same method. Most of those were relaxed by a learned potential and then loosely by DFT, which in a few left the potential's cell as it was.", "In our tests the cohesive energies of 22 transition metals missed by 0.4 eV per atom on average, and a compound carries its elements' errors in proportion.", "A label such as Li1 counts that element's sites, in the structure's order.", "The formation energy is relative to bcc Li, hcp Hf, bcc V and orthorhombic S₈.", "Our list of phases has no other structure of this formula, so none was compared.", "Its gap is called direct or indirect in the zone of the magnetic cell, which is twice as large as the crystal's primitive cell and folds its bands.", "r²SCAN can choose the wrong magnetic order, or give one to a crystal that really has none."], "caution": "Some of these results are doubtful; see the notes after them.", "structure": {"cell": {"a": 6.212, "b": 10.578, "c": 6.444, "beta": 108.79}, "sites": [["Li", "2a", 0, 0, 0], ["Li", "4g", 0, 0.3287, 0], ["Hf", "2d", 0, 0.5, 0.5], ["V", "4h", 0, 0.157, 0.5], ["S", "4i", 0.2444, 0, 0.7422], ["S", "8j", 0.2551, 0.1708, 0.2676]], "relaxed_in": "r²SCAN", "before_relaxation": {"source": "a calculated one from the Alexandria database", "space_group": "C2/m", "cell": {"a": 6.062, "b": 10.295, "c": 6.488, "beta": 107.24}, "sites": [["Li", "2a", 0, 0, 0], ["Li", "4g", 0, 0.3269, 0], ["Hf", "2d", 0, 0.5, 0.5], ["V", "4h", 0, 0.1336, 0.5], ["S", "4i", 0.2496, 0, 0.7552], ["S", "8j", 0.2497, 0.1753, 0.2744]]}}, "values": {"formation_energy_eV_per_atom": -1.555, "energy_above_hull_meV_per_atom": 0, "cohesive_energy_eV_per_atom": 4.74, "band_gap_eV": 0.42, "gap_is_direct": false, "least_direct_gap_eV": 0.43, "density_g_per_cm3": 4.09, "volume_Å3_per_atom": 16.7, "magnetic_order": "antiferromagnetic", "kind_of_order_is_decided_in_this_method": true, "net_moment_μB_per_formula_unit": 0.0, "formation_energy_with_spin_orbit_eV_per_atom": -1.554, "band_gap_with_spin_orbit_eV": 0.42, "dimensions_of_bonding": 3, "is_polar": false, "nearest_neighbours_Å": {"V–S": 2.44, "Hf–S": 2.52, "Li–S": 2.55}, "neighbours": {"Li1": "6 S (2 at 2.59 and 4 at 2.64 Å) [LiS₆ octahedron, angles 86 to 94°]", "Li2": "6 S (2 at 2.55, 2 at 2.62 and 2 at 2.64 Å) [LiS₆ octahedron, angles 85 to 98°]", "Hf": "6 S (4 at 2.52 and 2 at 2.56 Å) [HfS₆ octahedron]", "V": "6 S (2 at 2.44, 2 at 2.51 and 2 at 2.53 Å) [VS₆ octahedron, angles 86 to 94°]", "S1": "2 V at 2.44 Å, 1 Hf at 2.56 Å and 3 Li (1 at 2.59 and 2 at 2.62 Å)", "S2": "2 V at 2.51 and 2.53 Å, 1 Hf at 2.52 Å and 3 Li (1 at 2.55 and 2 at 2.64 Å)"}, "shortest_distances_of_other_pairs_Å": {"V–V": 3.32, "Li–Li": 3.48, "Hf–V": 3.52, "Li–V": 3.62, "Li–Hf": 3.69}, "lowest_mixture_of_other_formulas": [{"formula": "Li2HfS3", "space_group": "C2/m", "share_of_atoms": 0.5, "formation_energy_eV_per_atom": -1.739, "structure_is_from": "Alexandria"}, {"formula": "V5S6", "space_group": "P-31c", "share_of_atoms": 0.229, "formation_energy_eV_per_atom": -1.308, "structure_is_by_analogy": true}, {"formula": "V3S4", "space_group": "C2/m", "share_of_atoms": 0.146, "formation_energy_eV_per_atom": -1.304, "structure_is_from": "the Materials Project"}, {"formula": "Li2S", "space_group": "Fm-3m", "share_of_atoms": 0.125, "formation_energy_eV_per_atom": -1.511, "structure_is_from": "the Materials Project"}], "energy_above_that_mixture_meV_per_atom": -7}, "notes_on_the_results": {"notes": ["Through its 6 S, each Li shares edges with 6 Li, 2 Hf and 4 V, and corners with 2 Hf and 4 V. Through its 6 S, Hf shares edges with 6 Li and 6 V, and corners with 6 Li. Through its 6 S, V shares edges with 6 Li, 3 Hf and 3 V, and corners with 6 Li.", "In its magnetic order, a distortion strains the crystal by up to 0.3% and shifts atoms by up to 0.02 Å, which is averaged out in the structure that is given.", "Without a U, the gap in r²SCAN of a compound with moments on an open d shell can be several times too narrow."]}, "run_times": {"relaxation_and_ground_state": ["The learned potential PET-OMat, first guess at the structure, which DFT may not use (12 atoms): 11 s on 4 vCPUs (AMD EPYC).", "r²SCAN single point, 7 runs (12 atoms): from 5 s (63 k-points, light settings) to 15 s (63 k-points, spin-polarised, light settings) on 4 vCPUs (AMD EPYC), summing to 54 s.", "r²SCAN single point, 37 runs (spin-polarised): from 5 s (12 atoms, 180 k-points, light settings) to 22 s (24 atoms, 96 k-points, light settings) on 16 vCPUs (AMD EPYC), summing to 6.7 min.", "r²SCAN relaxation, 11 runs (spin-polarised): from 6 s (12 atoms, 48 k-points, 6 steps) to 40 s (24 atoms, 108 k-points, 6 steps) on 16 vCPUs (AMD EPYC), summing to 4.1 min.", "r²SCAN single point with band energies, 3 runs (24 atoms, spin-polarised): from 9 s (32 k-points, bands at 13 k-points) to 56 s (96 k-points, bands at 193 k-points) on 16 vCPUs (AMD EPYC), summing to 79 s.", "r²SCAN+SOC single point with band energies (24 atoms, 32 k-points, bands at 13 k-points): 22 s on 16 vCPUs (AMD EPYC).", "Together these used 3.4 vCPU-hours."]}}